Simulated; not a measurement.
{"formula": "Li2PaNpN4", "space_group": "I-4m2", "property": "magnetic ground state among collinear orders", "method": {"name": "r²SCAN", "program": "dft", "known_error": "On compounds of Ce, Yb and the actinides in our tests, it told rightly whether a magnet has a net moment or is an antiferromagnet in 29 of 41, and gave moments to 30 of 43 that have no magnetic order."}, "notes": ["The moments are spins alone, and a site's is that within a sphere whose radius is about 0.4 of its atom's shortest bond.", "The values with spin–orbit coupling rest on a further run, with no atom moved and the spins started along c. All the others leave it out. A small change in an actinide's spin doesn't show that the coupling matters little.", "Few compounds of Pa have been made, so a missing competing phase is likelier than usual.", "A partly filled 5f shell has several states in r²SCAN, and a calculation can end in one that is up to 0.1 eV per atom above the lowest, with another gap and another ranking of the magnetic orders.", "The moments on neptunium are the spins alone, without the orbital moment, which opposes the spin and is usually as large or larger. The real moments on neptunium, and their order, may be quite different, or they may vanish.", "The fillings of the 5f orbitals in these states weren't compared, so some of the difference between them may not be a coupling of the spins.", "r²SCAN puts the filled 5f levels of neptunium too high and the empty ones too low, so the real gap may be much wider than r²SCAN's.", "The ground state's two gaps alone don't show whether spin–orbit coupling has inverted the bands.", "With spin–orbit coupling a gap in r²SCAN is usually too narrow, unless the bands are inverted, so it needn't be nearer the real one than the gap without."], "caution": "Some of these results are doubtful; see the notes after them.", "structure": {"cell": {"a": 4.35, "c": 11.398}, "sites": [["Li", "2a", 0, 0, 0], ["Li", "2c", 0, 0.5, 0.25], ["Pa", "2b", 0, 0, 0.5], ["Np", "2d", 0, 0.5, 0.75], ["N", "4e", 0, 0, 0.2865], ["N", "4f", 0, 0.5, 0.5439]], "relaxed_in": "r²SCAN", "starting_structure": "a calculated one from the Alexandria database"}, "values": {"magnetic_order": "antiferromagnetic", "kind_of_order_is_decided_in_this_method": true, "net_moment_μB_per_formula_unit": 0.0, "site_moments_μB": {"Np": [1.92, -1.92]}, "with_spin_orbit": {"sizes_of_spin_moments_μB": {"Np": 1.72}}, "without_it_on_the_same_k_points": {"sizes_of_spin_moments_μB": {"Np": 1.92}}, "list_of_orders": [{"order": "the ground state's order (spins opposed in all of the Np–Np pairs at 4.35 Å and half at 6.48 Å)", "energy_meV_per_magnetic_atom": -129}, {"order": "spins opposed in half of the Np–Np pairs at 4.35 Å and half at 6.48 Å", "energy_meV_per_magnetic_atom": -92}, {"order": "parallel spins", "energy_meV_per_magnetic_atom": 0}, {"order": "spins opposed in none of the Np–Np pairs at 4.35 Å and all at 6.48 Å", "energy_meV_per_magnetic_atom": 1.6}]}, "ground_state": {"method": "r²SCAN", "program": "dft", "energy_above_hull_meV_per_atom": 18}, "notes_on_the_results": {"notes": ["By their coarse meshes of k-points, the list's energies can be several meV off.", "Spins are opposed in all of the Np–Np pairs at 4.35 Å and in none at 6.15 Å. The spins form alternating (110) layers, 3.1 Å apart. The pairs that N bridges at over 140° are Np–N–Np at 4.35 Å (158°), all opposed.", "This is the lowest state found from five collinear starts. The list's distances and energies, per Np, are from rougher runs with fewer k-points, on the structure relaxed from parallel spins. With the two compared states relaxed and with the full k-points, this state lies 129 meV per Np below parallel spins. The list leaves out the state without moments, which lies at +718. In the list, the states at 0 and +1.6 are metals."]}}